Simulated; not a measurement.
{"formula": "FeCo3Ga2", "space_group": "P-3m1", "property": "surface energy and work function", "of": {"face": "(0 0 0 1)", "terminations": ["Ga, with Co at 0.82 Å and Ga at 1.71 Å beneath it as cut", "Co, with Ga at 0.89 Å beneath it as cut"]}, "method": {"name": "r²SCAN on a slab", "program": "dft", "known_error": "In our r²SCAN tests on four faces of Fe and Ni, work functions were 0.25 to 1.0 eV too low, and Fe's mean surface energy matched measurement; other magnets' are untested."}, "notes": ["The slab was started in the crystal's magnetic order, and no other was tried at the face.", "The surface stress is rough: in our test on one face of a metal, it went from 0.8 to 1.9 N/m with the mesh and the thickness.", "The moments are sizes, for each element's outermost atoms, however deep those lie. Each is within a sphere whose radius is about 0.4 of its atom's shortest bond, so a change in that bond at the face changes the value by that alone.", "The cut breaks 42.9 Co–Ga (2.46 to 2.53 Å), 21.4 Co–Co (2.84 Å) and 21.4 Ga–Ga (2.88 Å) bonds per nm², for the two new faces together.", "The slab's two sides differ, so its energy and stress are their means, and any pair of numbers is in the order of the terminations.", "The slab is bare and stoichiometric. A learned potential (PET-OMat) chose its cut and starting positions, from which r²SCAN relaxed it, with its middle held. A reconstruction may have been missed, and no other thickness was tried.", "The remaining notes are on the crystal's structure and ground state.", "r²SCAN puts the magnetic metals Cr, Fe and Co too low in energy beside many of their compounds, so one that has been made can seem unstable, most of all where that element is among its competing phases.", "r²SCAN can give a metal moments that are too large, or that the real one lacks, and can choose the wrong order."], "caution": "The crystal's structure or ground state is in some doubt; see the notes after the results.", "structure": {"cell": {"a": 4.02, "c": 9.912}, "sites": [["Fe", "2d", "1/3", "2/3", 0.1647], ["Co", "2c", 0, 0, 0.2497], ["Co", "2d", "1/3", "2/3", 0.4172], ["Co", "2d", "1/3", "2/3", 0.9169], ["Ga", "1a", 0, 0, 0], ["Ga", "1b", 0, 0, 0.5], ["Ga", "2d", "1/3", "2/3", 0.6724]], "relaxed_in": "r²SCAN", "starting_structure": "a guess, made by putting other elements into another crystal's structure, and relaxing or resizing it with learned potentials", "slab": {"atoms": 24, "thickness_A": 19.8, "surface_cell": {"a": 4.02, "b": 4.02, "gamma": 120.0}}}, "values": {"mean_surface_energy_J_per_m2": 1.94, "work_function_eV": [4.79, 4.05], "mean_tensile_surface_stress_averaged_over_directions_N_per_m": 1.0, "outer_atoms_move_out_from_slab_middle_A": [{"Ga": 0.02}, {"Co": -0.19}], "moment_within_spheres_of_topmost_atoms_μB": [{"Co": 1.2, "Fe": 2.95}, {"Co": 1.87, "Fe": 2.98}], "their_moment_within_spheres_in_the_crystal_μB": [{"Co": 0.88, "Fe": 2.99}, {"Co": 0.88, "Fe": 2.99}]}, "ground_state": {"method": "r²SCAN", "program": "dft", "energy_above_hull_meV_per_atom": 8, "magnetic_order": "antiferromagnetic"}, "notes_on_the_results": {"notes": ["Another cut of this face gives 1.85 J/m², as the mean of its two sides.", "Another cut of this face gives 2.05 J/m².", "The remaining notes are on the crystal's structure and ground state.", "Learned potentials relaxed some other structures of this formula and put them higher, and DFT didn't calculate them, so one may still be lower."]}, "run_times": {"this_property": ["The learned potential PET-OMat, first guess at the structure, which DFT may not use (24 atoms): 10 s on 4 vCPUs (AMD EPYC).", "The learned potential PET-OMat, screening and relaxations of candidate slabs, 3 runs (at most 96 atoms): from 24 s (1 face) to 2.3 min (6 faces) on 16 vCPUs (AMD EPYC), summing to 3.8 min.", "r²SCAN relaxation in a fixed cell, 7 runs (spin-polarised, cell with vacuum): from 46 s (24 atoms, 81 k-points, 5 steps) to 18 min (96 atoms, 18 k-points, 7 steps) on 16 vCPUs (AMD EPYC), summing to 52 min.", "r²SCAN single point, 11 runs (spin-polarised): from 39 s (24 atoms, 784 k-points) to 23 min (96 atoms, 42 k-points, cell with vacuum) on 16 vCPUs (AMD EPYC), summing to 75 min.", "Together these used 35 vCPU-hours.", "These runs were for 7 cuts of its faces together."]}}